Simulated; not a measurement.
{"formula": "ScRu", "space_group": "Imma", "property": "Mössbauer parameters", "of": {"nucleus": "99Ru"}, "method": {"name": "r²SCAN", "program": "dft", "known_error": "In our tests its isomer shifts missed 11 measured ones by 0.06 mm/s on average, of a range of 1.9."}, "notes": ["The parameters are for atoms at rest. Velocities are for the γ ray of 89.4 keV. The coupling is eQVzz, for the excited level's tabulated quadrupole moment Q of +231 mb (Stone, IAEA, INDC(NDS)-0833, 2021).", "The isomer shift is against Ru metal, from the density at the nucleus by a straight line that is fitted to the measured shifts of 11 sites. Four of those are complex ions, which we calculated in salts of our own choice. We haven't compared this nucleus's calculated couplings with measured ones."], "values": {"sites": {"Ru": {"isomer_shift_mm_per_s": -0.08, "quadrupole_coupling_mm_per_s": 0.26, "Vzz_1e21_V_per_m2": 3.33, "asymmetry": 0.35, "Vzz_axis": "along b"}}}, "structure": {"cell": {"a": 3.183, "b": 4.356, "c": 9.577}, "sites": [["Sc", "4e", 0, 0.25, 0.1133], ["Ru", "4e", 0, 0.25, 0.6356]], "relaxed_in": "r²SCAN", "starting_structure": "a calculated one from the Alexandria database"}, "ground_state": {"method": "r²SCAN", "program": "dft", "energy_above_hull_meV_per_atom": 97, "magnetic_order": "none"}, "notes_on_the_results": {"notes": ["By Löwdin's projections, Ru's d orbitals hold 7.49 electrons, and dxy + dx²−y² − (dxz + dyz)/2 − dz² is −0.27, with z along the axis of Vzz. These counts move charge from anions to cations, so they compare only between sites with like neighbours, and to about 0.03 electron. A positive imbalance makes Vzz more positive, but uneven p orbitals, which aren't counted, often outweigh it.", "The remaining notes are on the crystal's structure and ground state.", "The crystal lies 97 meV per atom above another structure of this formula, a measured one (COD 1523180) in space group Pm-3m."]}, "run_times": {"this_property": ["r²SCAN single point with electric field gradients, 2 runs (4 atoms): 12 s (6,000 k-points) and 52 s (15,552 k-points) on 16 vCPUs (Intel Xeon).", "r²SCAN single point (4 atoms, 3,087 k-points): 42 s on 4 vCPUs (Intel Xeon).", "Together these used 20 vCPU-minutes."]}}